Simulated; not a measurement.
{"formula": "Pd6Au2In", "space_group": "C2/m", "property": "Bader charges", "method": {"name": "r²SCAN, with Bader's analysis of the density", "program": "our DFT code", "known_error": "In our tests on over 100 crystals, our DFT code's and VASP's mean charges of an element differed by 0.01 e in the median, and by about 0.3 e at most, in perchlorates, where our DFT code's match a calculation with all the electrons."}, "notes": ["Sites are numbered by element in the order of the structure's list, and are given only where an element's atoms differ by 0.05 e or more.", "A Bader charge is not an oxidation state: in a salt it's usually smaller, and in an alloy it also counts how the atoms share the space.", "Our own script averages the atoms' charges, and gives any maximum of the density on a bond between two like atoms of a non-metal or metalloid to those atoms.", "Electrons between the atoms, as in an electride, count as an atom's unless the density has a maximum there.", "The values leave out spin–orbit coupling."], "values": {"mean_charges_e": {"Pd": -0.07, "Au": -0.26, "In": 0.93}, "charges_of_unlike_sites_e": {"Pd1": -0.05, "Pd2": 0.01, "Pd3": -0.16}, "mean_basin_volumes_Å3": {"Pd": 15.6, "Au": 17.8, "In": 14.3}}, "structure": {"cell": {"a": 8.713, "b": 4.082, "c": 8.372, "beta": 105.41}, "sites": [["Pd", "4i", 0.0054, 0, 0.3356], ["Pd", "4i", 0.3365, 0, 0.4442], ["Pd", "4i", 0.3384, 0, 0.1108], ["Au", "4i", 0.3243, 0, 0.7694], ["In", "2a", 0, 0, 0]], "relaxed_in": "r²SCAN", "starting_structure": "a calculated one from the Alexandria database"}, "ground_state": {"method": "r²SCAN", "program": "our DFT code", "energy_above_hull_meV_per_atom": 22, "magnetic_order": "none"}, "run_times": {"this_property": ["Our DFT code, r²SCAN single point with Bader charges (9 atoms, 576 k-points): 14 s on 16 vCPUs (AMD EPYC)."]}}